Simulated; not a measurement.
{"formula": "Cs4ThMo4O16", "space_group": "P2/c", "property": "effective masses", "method": {"name": "r²SCAN without spin–orbit coupling or phonons, as the bare bands' conductivity masses, averaged over each edge's carriers at 300 K", "program": "The DFT code and BoltzTraP2 26.3.1"}, "notes": ["A carrier's mass is the harmonic mean over directions.", "The distance to the next band is the least at one k-point, among the states within 0.1 eV of the edge.", "A density-of-states mass gives the effective density of states at 300 K, and can lie under the conductivity mass where a band isn't parabolic.", "Values are capped at 50 mₑ. A heavier mass is only rough, and the interpolation's noise can make it far too light.", "In reality an actinide's 5f bands are much changed by spin–orbit coupling and by correlation, which are left out, so the figures for any edge that is made of them are only a rough guide.", "Coordinates of k are in the reciprocal axes of the conventional cell.", "The remaining notes are on the crystal's structure and ground state.", "In a wide-gap oxide of Ti, V, Nb, Ta, Mo or W, the gap in r²SCAN is typically 0 to 15% below the measured edge of absorption, by our tests."], "caution": "Some of these results are doubtful; see the notes after them.", "values": {"electron_mass_mₑ": 11, "electron_masses_by_direction_mₑ": {"along b": 4.8, "along c": 15, "along a": "over 50"}, "electron_density_of_states_mass_mₑ": 10, "effective_density_of_conduction_states_at_300_K_per_cm3": 7.9e+20, "conduction_bottom_at": "Γ", "distance_to_the_next_conduction_band_eV": 0.0, "hole_mass_mₑ": 18, "hole_masses_by_direction_mₑ": {"along c": 11, "along b": 14, "along a": "over 50"}, "hole_density_of_states_mass_mₑ": 10, "effective_density_of_valence_states_at_300_K_per_cm3": 7.9e+20, "valence_top_at": "zone-boundary point k = (0.5, 0, 0)", "distance_to_the_next_valence_band_eV": 0.0}, "structure": {"cell": {"a": 12.74, "b": 6.637, "c": 11.504, "beta": 90.08}, "sites": [["Cs", "4g", 0.2105, 0.2493, 0.0823], ["Cs", "4g", 0.4491, 0.2361, 0.4172], ["Th", "2e", 0, 0.7553, 0.25], ["Mo", "4g", 0.0976, 0.2558, 0.4195], ["Mo", "4g", 0.3221, 0.2795, 0.7495], ["O", "4g", 0.0144, 0.4556, 0.3724], ["O", "4g", 0.0538, 0.1601, 0.5559], ["O", "4g", 0.098, 0.0591, 0.3144], ["O", "4g", 0.18, 0.319, 0.7502], ["O", "4g", 0.2239, 0.345, 0.4363], ["O", "4g", 0.3567, 0.0694, 0.6651], ["O", "4g", 0.3691, 0.2403, 0.8913], ["O", "4g", 0.3804, 0.4955, 0.69]], "relaxed_in": "r²SCAN", "starting_structure": "a measured one from the Crystallography Open Database"}, "ground_state": {"method": "r²SCAN", "program": "dft", "energy_above_hull_meV_per_atom": 0, "magnetic_order": "none"}, "notes_on_the_results": {"notes": ["Electrons, whose edge lies at Γ: 4.77 mₑ along b, 15.3 along c and over 1900 along a, with a harmonic mean of 10.9. Their density-of-states mass, with all bands and valleys, is 10.0 mₑ. At the edge's own wavevector, the next band lies 0.05 eV higher. Among the states within 0.1 eV of the edge, that vertical distance falls to zero.", "The valence band comes within 0.02 eV of its top at Γ too.", "Holes, whose edge lies at the zone-boundary point k = (0.5, 0, 0): 10.7 mₑ along c, 13.7 along b and over 270 along a, with a harmonic mean of 17.6. Their band comes within 0.02 eV of that edge at Γ, where the gap counts as direct. Their density-of-states mass, with all bands and valleys, is 9.96 mₑ. At the edge's own wavevector, the next band lies 0.06 eV lower. Among the states within 0.1 eV of the edge, that vertical distance falls to zero."], "on_the_method": {"known_error": "We have no test on bands as narrow as its electrons' and holes', whose masses depend strongly on the functional, and whose real carriers often hop as small polarons."}}, "run_times": {"this_property": ["r²SCAN single point with band energies, 5 runs (50 atoms, 12 k-points): from 13 s (bands at 2 k-points) to 2.6 min (bands at 320 k-points) on 16 vCPUs (AMD EPYC), summing to 6.7 min.", "BoltzTraP2, band interpolation and Boltzmann transport (50 atoms, 28 bands, 99 irreducible k-points): 4 s on 4 vCPUs (AMD EPYC).", "Together these used 1.8 vCPU-hours."]}}